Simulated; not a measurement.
{"formula": "In2UCl4F2", "space_group": "C2/m", "property": "electric field gradients and quadrupole couplings", "method": {"name": "r²SCAN+rVV10", "program": "dft", "known_error": "In our tests on 74 crystals, none a known magnet or with a U, 83 quadrupole couplings lay typically 10% from the measured ones, but small ones can be far off, and in four salts with nearly degenerate d orbitals Fe's Mössbauer splittings were mostly 1.6 to 3 times too large."}, "notes": ["The gradients are for atoms at rest. Vzz is the tensor's principal value of largest size. A coupling is the size of eQVzz/h, for the isotope's tabulated quadrupole moment Q (Stone, IAEA, INDC(NDS)-0833, 2021).", "Spin–orbit coupling is left out, which can move the gradients at and beside In and U. In our tests it moved some heavy elements' by next to nothing, and Bi's in Bi₂Se₃ by over half.", "The gradients are those of the magnetic state, whose order, uneven filling of the orbitals or slight distortion can give a site a gradient or an asymmetry that the structure's symmetry forbids. Where it makes a site's atoms differ, the largest is given. An NQR line leaves out the hyperfine field of that order, which would split it.", "The remaining notes are on the crystal's structure and ground state.", "A partly filled 5f shell has several states in r²SCAN, and a calculation can end in one that is up to 0.1 eV per atom above the lowest, with another gap and another ranking of the magnetic orders. In our tests against measurement, r²SCAN bound uranium's fluorides and chlorides too strongly, by 0.06 to 0.24 eV per atom, and most at its highest valences.", "The ground state's moments on uranium are the spins alone, without the orbital moments that spin–orbit coupling brings. The real moments on uranium, and their order, may be quite different, or they may vanish.", "r²SCAN puts the filled 5f levels of uranium too high and the empty ones too low, so the real gap may be much wider than r²SCAN's, as it was by 1.5 to 2 eV in our tests of three dioxides.", "With spin–orbit coupling a gap in r²SCAN+rVV10 is usually too narrow, so it needn't be nearer the real one than the gap without.", "r²SCAN+rVV10 can choose the wrong magnetic order, or give one to a crystal that really has none."], "caution": "The crystal's structure or ground state is in some doubt; see the notes after the results.", "structure": {"cell": {"a": 11.096, "b": 7.485, "c": 5.529, "beta": 98.57}, "sites": [["In", "4i", 0.3273, 0, 0.6662], ["U", "2a", 0, 0, 0], ["Cl", "8j", 0.1145, 0.2526, 0.7784], ["F", "4i", 0.1426, 0, 0.2926]], "relaxed_in": "r²SCAN+rVV10", "starting_structure": "a calculated one from the Alexandria database"}, "values": {"sites": {"In": {"Vzz_1e21_V_per_m2": -1.46, "asymmetry": 0.48, "isotope": "115In", "quadrupole_coupling_size_MHz": 27.3, "highest_NQR_line_MHz": 4.47}, "U": {"Vzz_1e21_V_per_m2": null}, "Cl": {"Vzz_1e21_V_per_m2": -4.48, "asymmetry": 0.7, "Vzz_axis": "at 84° to its shortest bond (to U)", "isotope": "35Cl", "quadrupole_coupling_size_MHz": 8.86, "highest_NQR_line_MHz": 4.78}, "F": {"Vzz_1e21_V_per_m2": 3.61, "asymmetry": 0.22}}}, "ground_state": {"method": "r²SCAN+rVV10", "program": "dft", "energy_above_hull_meV_per_atom": 71, "magnetic_order": "ferromagnetic", "kind_of_order_is_decided_in_this_method": false}, "notes_on_the_results": {"notes": ["In 10²¹ V/m², Vzz comes out as −28.5 (asymmetry 0.06) at U. That isn't given as a value, since the f shell may be partly filled, and this calculation can't be relied on for which of its orbitals are filled.", "By Löwdin's projections, Cl's p orbital along the axis of Vzz holds 1.85 electrons, and the two across it 1.76 each on average. These counts move charge from anions to cations, so they compare only between sites with like neighbours, and to about 0.03 electron. In our tests an imbalance of under 0.2 electron followed the gradient poorly.", "The remaining notes are on the crystal's structure and ground state.", "The crystal's relaxation moved far from the starting structure.", "The magnetic order is undecided, since the lowest states are too close to rank with confidence."]}, "run_times": {"this_property": ["r²SCAN+rVV10 single point with electric field gradients (9 atoms, 192 k-points, spin-polarised): 66 s on 16 vCPUs (Intel Xeon).", "r²SCAN+rVV10 single point (9 atoms, 192 k-points, spin-polarised): 53 s on 16 vCPUs (Intel Xeon).", "Together these used 32 vCPU-minutes."]}}